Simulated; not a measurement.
{"formula": "Li2MgMnF6", "space_group": "R3", "property": "magnetic ground state among collinear orders", "method": {"name": "r²SCAN+U (U = 1.7 eV on Mn)", "program": "dft", "known_error": "On oxides and halides with a U in our tests, it told rightly whether a magnet has a net moment or is an antiferromagnet in 158 of 184, missed measured ordered moments by 0.3 μB on average, and gave an order to 10 of 11 that really have none. Its competing phases and elements may have used any of our builds. Put on one zero, their energies agreed within 0.13 meV per atom in nine of ten, but about one magnetic run in fifty ended in another state."}, "notes": ["The moments are spins alone, and a site's is that within a sphere whose radius is about 0.4 of its atom's shortest bond.", "A label such as F1 counts that element's sites, in the structure's order.", "In our tests on five chlorides and bromides, the gap in r²SCAN with a U was up to 1.5 eV too narrow. We have tested no fluoride, whose gap may be several eV too narrow."], "caution": "Some of these results are doubtful; see the notes after them.", "structure": {"cell": {"a": 5.105, "c": 13.91}, "sites": [["Li", "3a", 0, 0, 0], ["Li", "3a", 0, 0, 0.4947], ["Mg", "3a", 0, 0, 0.703], ["Mn", "3a", 0, 0, 0.2083], ["F", "9b", 0.0155, 0.307, 0.6093], ["F", "9b", 0.0187, 0.6717, 0.7716]], "relaxed_in": "r²SCAN+U (U = 1.7 eV on Mn)", "starting_structure": "a calculated one from the Alexandria database"}, "values": {"magnetic_order": "ferromagnetic", "kind_of_order_is_decided_in_this_method": false, "net_moment_μB_per_formula_unit": 5.0, "magnetisation_T": 0.56, "site_moments_μB": {"Mn": 4.23, "F1": 0.03}, "list_of_orders": [{"order": "parallel spins", "energy_meV_per_magnetic_atom": 0}, {"order": "spins opposed in none of the Mn–Mn pairs at 5.10 Å and all at 5.49 Å", "energy_meV_per_magnetic_atom": 0.0}, {"order": "spins opposed in 2/3 of the Mn–Mn pairs at 5.10 Å and 2/3 at 5.49 Å", "energy_meV_per_magnetic_atom": 0.1}, {"order": "spins opposed in 2/3 of the Mn–Mn pairs at 5.10 Å and 1/3 at 5.49 Å", "energy_meV_per_magnetic_atom": 0.1}]}, "ground_state": {"method": "r²SCAN+U", "program": "dft", "energy_above_hull_meV_per_atom": 19}, "notes_on_the_results": {"notes": ["By their coarse meshes of k-points, the list's energies can be several meV off.", "The lowest orders that were compared lie within 1 meV per magnetic atom of each other, so in this method the crystal would order only below about 10 K, if at all, unless other pairs of spins couple more strongly.", "The magnetic order is undecided, since the lowest states are too close to rank with confidence. One of them has opposed spins and no net moment, and the values are for another.", "This is the lowest state found from four collinear starts. The list's distances and energies, per Mn, are from rougher runs with fewer k-points, on the structure relaxed from parallel spins. With the full k-points, and relaxed only where that promised a gain, the best other state lies within 0.1 meV per Mn of it. The gap depends on the order: in r²SCAN+U and on the same k-points, another state, with opposed spins and no net moment, has a gap that is 0.31 eV wider."]}}